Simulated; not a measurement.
{"formula": "VNi3Rh", "space_group": "Cm", "property": "electric field gradients and quadrupole couplings", "method": {"name": "r²SCAN", "program": "our DFT code", "known_error": "In our tests on 74 crystals, none a known magnet or with a U, 83 quadrupole couplings lay typically 10% from the measured ones, but small ones can be far off, and in four salts with nearly degenerate d orbitals Fe's Mössbauer splittings were mostly 1.6 to 3 times too large."}, "notes": ["The gradients are for atoms at rest. Vzz is the tensor's principal value of largest size. A coupling is the size of eQVzz/h, for the isotope's tabulated quadrupole moment Q (Stone, IAEA, INDC(NDS)-0833, 2021). A site's number counts its element's sites in the structure's order.", "The gradients are those of the magnetic state, whose order, uneven filling of the orbitals or slight distortion can give a site a gradient or an asymmetry that the structure's symmetry forbids. Where it makes a site's atoms differ, the largest is given. An NQR line leaves out the hyperfine field of that order, which would split it.", "The remaining notes are on the crystal's structure and ground state.", "r²SCAN can give a metal moments that are too large, or that the real one lacks, and can choose the wrong order."], "caution": "Some of these results are doubtful; see the notes after them.", "values": {"sites": {"V": {"Vzz_1e21_V_per_m2": -0.7, "asymmetry": 0.6, "Vzz_axis": "at 62° to its shortest bond (to Ni)", "isotope": "51V", "quadrupole_coupling_size_MHz": 0.883, "highest_NQR_line_MHz": 0.182}, "Ni1": {"Vzz_1e21_V_per_m2": -0.85, "asymmetry": 0.04, "isotope": "61Ni", "quadrupole_coupling_size_MHz": 3.32, "highest_NQR_line_MHz": 1.66}, "Ni2": {"Vzz_1e21_V_per_m2": -1.5, "asymmetry": 0.52, "isotope": "61Ni", "quadrupole_coupling_size_MHz": 5.86, "highest_NQR_line_MHz": 3.06}, "Ni3": {"Vzz_1e21_V_per_m2": -1.38, "asymmetry": 0.08, "isotope": "61Ni", "quadrupole_coupling_size_MHz": 5.41, "highest_NQR_line_MHz": 2.71}, "Rh": {"Vzz_1e21_V_per_m2": -4.7, "asymmetry": 0.28}}}, "structure": {"cell": {"a": 8.011, "b": 3.562, "c": 5.662, "beta": 134.02}, "sites": [["V", "2a", 0, 0, 0], ["Ni", "2a", 0.1895, 0, 0.5801], ["Ni", "2a", 0.4025, 0, 0.2051], ["Ni", "2a", 0.7939, 0, 0.3976], ["Rh", "2a", 0.5984, 0, 0.8022]], "relaxed_in": "r²SCAN", "starting_structure": "a calculated one from the Alexandria database"}, "ground_state": {"method": "r²SCAN", "program": "our DFT code", "energy_above_hull_meV_per_atom": 65, "magnetic_order": "ferromagnetic"}, "notes_on_the_results": {"notes": ["By Löwdin's projections, V's d orbitals hold 3.92 electrons, and dxy + dx²−y² − (dxz + dyz)/2 − dz² is −0.01, with z along the axis of Vzz. These counts move charge from anions to cations, so they compare only between sites with like neighbours, and to about 0.03 electron. A positive imbalance makes Vzz more positive, but uneven p orbitals, which aren't counted, often outweigh it.", "The gradient at Ni1, Ni2 and Ni3 is less sure than the known error says. In our repeats of gradients over 0.3 × 10²¹ V/m² that passed our other checks, our DFT code's and VASP's sizes differed by over a quarter at 17 of 48 sites of Ni and 12 of 44 of Ir, against 4% of all others.", "At Ni1, Ni2, Ni3 and Rh, a coarser mesh of k-points may change the gradient by up to a quarter, or by 0.04 × 10²¹ V/m² where it is small."]}, "run_times": {"this_property": ["Our DFT code, r²SCAN single point with electric field gradients, 2 runs (5 atoms, spin-polarised): 74 s (3,072 k-points) and 4.5 min (6,912 k-points) on 16 vCPUs (AMD EPYC).", "Our DFT code, r²SCAN single point (5 atoms, 1,620 k-points, spin-polarised): 62 s on 16 vCPUs (AMD EPYC).", "Together these used 1.8 vCPU-hours."]}}